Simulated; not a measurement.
{"material": "amorphous Al₄₁B₃₇Mg₂₂ oxide", "nominal_atomic_percent": {"Al": 17.15, "B": 15.48, "Mg": 9.21, "O": 58.16}, "how_its_cells_were_made": "The learned potential PET-MAD-S 1.6 cooled 6 melts of about 98 atoms (starting temperature 3300 to 3700 K) at 90 to 100 K/ps, with its pressure corrected to DFT's, to 45% of their starting temperature, and then to 300 K in a few ps. VASP, in r²SCAN+rVV10 without spin, then relaxed each glass's atoms and volume at 0 K. Springs kept the hot anions from pairing. So fast a quench leaves more disorder than a real glass has, and the composition may really crystallise or unmix.", "cell": "Number 3 of 6. One cell's values scatter about the glass's.", "atoms_in_the_cell": {"Al": 17, "B": 15, "Mg": 9, "O": 57}, "structure": {"method": "A learned potential's quench, last relaxed in r²SCAN+rVV10 by our DFT code.", "cubic_cell_side_angstrom": 10.264, "positions_angstrom": {"Al": [[10.12, 0.84, 4.63], [9.69, 8.61, 9.59], [8.08, 1.83, 7.12], [0.86, 0.64, 7.48], [5.66, 0.83, 5.4], [9.94, 5.45, 0.3], [3.82, 7.5, 3.34], [9.1, 5.82, 3.3], [6.84, 8.25, 4.39], [4.22, 8.88, 0.26], [5.83, 0.47, 8.12], [0.91, 8.23, 6.79], [1.68, 5.41, 2.71], [0.87, 0.79, 0.35], [3.79, 9.11, 7.49], [7.34, 0.43, 3.11], [2.85, 6.71, 8.5]], "B": [[8.31, 4.4, 5.36], [3.38, 1.0, 1.81], [5.58, 4.8, 3.51], [5.82, 2.78, 9.68], [0.62, 2.94, 3.01], [9.05, 1.66, 2.03], [4.96, 2.26, 3.53], [0.68, 3.12, 9.02], [8.48, 6.97, 5.64], [5.76, 6.8, 1.68], [4.48, 4.52, 8.51], [1.59, 3.23, 6.72], [7.4, 8.48, 1.18], [7.97, 3.74, 9.3], [1.69, 8.73, 4.25]], "Mg": [[2.66, 2.73, 4.46], [5.74, 3.59, 6.11], [7.52, 3.81, 2.01], [7.9, 0.92, 10.05], [9.87, 5.67, 7.82], [5.38, 6.55, 6.23], [8.36, 9.26, 6.72], [1.87, 5.94, 5.36], [1.66, 7.94, 1.1]], "O": [[1.7, 3.69, 2.74], [0.5, 3.87, 10.08], [0.8, 2.17, 4.13], [8.21, 4.45, 4.01], [1.97, 7.89, 5.29], [8.27, 7.15, 4.14], [1.38, 6.62, 7.45], [0.87, 1.68, 9.02], [5.27, 4.89, 7.47], [3.4, 5.17, 8.98], [7.19, 7.53, 6.13], [9.91, 6.91, 9.49], [4.79, 9.5, 8.97], [6.01, 1.45, 9.66], [4.13, 10.21, 1.38], [3.76, 1.89, 2.82], [7.2, 9.94, 4.93], [6.77, 7.29, 0.88], [5.59, 3.5, 2.99], [9.55, 1.15, 0.82], [9.53, 0.97, 6.33], [8.16, 9.09, 0.23], [1.81, 1.9, 6.59], [8.36, 2.54, 8.72], [8.78, 5.4, 1.65], [7.59, 1.76, 1.83], [4.57, 2.4, 4.96], [2.1, 9.58, 7.33], [8.62, 4.88, 9.17], [3.11, 5.93, 3.57], [5.13, 7.88, 4.39], [7.13, 9.03, 2.44], [1.11, 6.13, 1.25], [5.57, 5.1, 4.81], [2.34, 8.51, 3.03], [9.07, 0.73, 3.25], [2.16, 4.1, 5.85], [6.27, 1.79, 6.83], [4.59, 7.55, 1.65], [0.46, 5.82, 3.92], [9.55, 7.76, 6.14], [10.07, 9.35, 7.99], [7.97, 3.31, 6.06], [6.83, 3.66, 10.17], [2.95, 7.87, 9.86], [8.72, 5.56, 6.06], [9.69, 2.92, 2.34], [2.14, 1.24, 1.35], [3.96, 7.4, 7.29], [5.85, 1.13, 3.64], [0.7, 9.33, 0.26], [0.84, 9.72, 4.55], [5.94, 5.71, 2.47], [0.72, 3.72, 7.73], [7.58, 0.15, 8.05], [4.87, 10.1, 6.59], [4.71, 3.28, 9.11]]}}, "density": {"method": "The volume that VASP's r²SCAN+rVV10 gave after the learned potential's quench.", "known_error": "It was 4% from the measured density (root mean square) in 45 oxide glasses and dense films.", "g_per_cm3": 2.69}, "thermal_conductivity": {"method": "Calculated by the harmonic theory of Allen and Feldman, in r²SCAN+rVV10 without spin, by our plane-wave PAW DFT code. That relaxed the cell's atoms again at its volume, to 0.003 eV/Å, and found its force constants by perturbation theory, at 500 eV and Γ. They were interpolated to 4×4×4 wavevectors, with the long-ranged forces of the Born charges. A mode's diffusivity sums its couplings to the others by the heat flux, and we gave that sum's delta function a Gaussian's standard deviation of 1.6 meV, which is four spacings of the lower half of the modes. The modes have Bose–Einstein statistics, and the structure is frozen at every temperature. Anharmonicity, the long free paths of sound waves, any electrons' heat and a film's interfaces are left out.", "known_error": "It usually reads low, and it failed its check on films. For about 55 bulk oxide glasses at room temperature, it gave a median 0.8 of the measured value, and 0.65 to 1.1 for eight in ten. About a quarter of those were measured as diffusivities, which we multiplied by our own heat capacities. For 19 oxide and nitride films the median was 0.8 too, but that range was 0.5 to 1.6, and it predicted the changes between one laboratory's films no better than assuming none. In–Zn and In–Ga–Zn oxides read 0.45 to 0.75, and no oxide of Hf or Zr could be checked. Other temperatures are nearly unchecked, and the cold values can be much lower still, as Si₃N₄'s was at 100 K.", "at_300_k_w_per_m_k": 1.07, "along_x_y_and_z_at_300_k_w_per_m_k": [1.01, 1.21, 1.0], "by_temperature_w_per_m_k": {"100 K": 0.469, "150 K": 0.703, "200 K": 0.87, "250 K": 0.989, "300 K": 1.07, "400 K": 1.19, "500 K": 1.26, "600 K": 1.3}}, "dielectric_response": {"method": "Perturbation theory in r²SCAN+rVV10 by our DFT code, on a shifted 2×2×2 mesh, with the ions' part from the harmonic modes at Γ. One soft mode can dominate that part in a cell.", "known_error": "These weren't themselves checked against measurements. In 356 oxide cells both constants were a median 2% above those of a method in VASP, whose static constant erred by about 25% against measured oxides. That one was 1.6 to 1.8 times too high for five of nine films with much La or Zr, and only 0.4 to 0.6 of the four highest measured constants, those of Nb₂O₅, SrTa₂O₆, LaLuO₃ and a bismuth borate.", "electronic_dielectric_constant": 2.57, "static_dielectric_constant": 6.98, "mean_born_charges_e": {"Al": 2.69, "B": 2.19, "Mg": 2.04, "O": -1.7}}, "run_times": ["r²SCAN+rVV10 relaxation, perturbation theory with a field and Allen–Feldman sums in our DFT code (98 atoms): 362 s on 16 vCPUs (Intel Xeon)."]}